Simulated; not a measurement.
{"step": "Ti(N(CH3)2)2(NH2)Cl2* → Ti(N(CH3)2)2Cl2* + NH2*", "face": "TiN(100)", "about": "Part of a network of reactions for the thermal atomic layer deposition of TiN on itself. The slab was cut from the crystal at rev-vdW-DF2's lattice (a = 4.230 Å), and is 6.4 Å thick, with its lowest 50% of atoms held and N and Ti outermost. In rev-vdW-DF2 it had the lowest surface energy of 6 endings with the film's own formula, of 6 low-index faces that aren't polar, each in its smallest cell. In rev-vdW-DF2's tests of this slab with Cl, CO and an adatom, a finer k-mesh than the energies' moved an energy of adsorption by up to 0.03 eV (1.4%), a wider cell (where the site was the same) by 0.010 eV (0.5%), and more held layers by 0.12 eV (6.2%), where the percentages are of those energies' mean size. Its low work function can bring the program's warning of density in the vacuum, but 7.5 Å more vacuum moved the energies of NH₃, NH₂ and Br by under 0.001 eV (0.1% of their binding). Vibrations are taken on a rigid slab, so by the reduced mass the stretch of a bond to one of its N, other than H's, can be a quarter or more too low.", "method": "Plane-wave PAW DFT in our DFT code. rev-vdW-DF2 made the structures and vibrations, from starts that learned potentials proposed, and r²SCAN+rVV10, optB88-vdW and RPBE are single points on those structures. optB88-vdW is close kin to rev-vdW-DF2, so their agreement shows little, and RPBE has no dispersion, so it binds large fragments too weakly. A star marks what is adsorbed. Each fragment is alone in its cell on a clean face, where a film that grows is crowded and rough. Energies are electronic, with no zero-point energy unless they say so. The slab is Ti60N60, with its lowest 60 atoms held, in a cell of 1.34 nm² by 25 Å, with a dipole correction. Its k-mesh is 2×2 shifted for structures and 2×2 shifted for energies, which are extrapolated from a Gaussian smearing of 0.2 eV. Each energy had a search for lower electronic states. rev-vdW-DF2's also tested for a magnet, and the other methods have spin only where it found one. Wavenumbers are with the slab held still, so by the reduced mass the stretch of a bond to one of its atoms is too low, by up to about half where that atom is much the lighter. Reactants and products are each at their lowest found, and apart, from runs that aren't among those timed here. For a metal complex that any cycle doses, a whole silane, H2, O2, O3 and N2O, that is only among the forms in which it lands from the gas. Atoms count as bonded within 1.22 times the sum of their covalent radii plus 0.1 Å, and hollows of different stacking aren't told apart.", "search": "The learned potential PET-MAD began 18 scans and 40 guesses with the bonds half made, and refined the lowest, which it also tried at 24 other places. Another learned potential climbed from 32 copies of the lowest tops. DFT tried 3 of the lowest paths, and a lower one may exist. Moves between sites and conformers are taken to be faster than the step. One calculator jumped between all these structures, which is the likely cause of any warning on its trajectory's energy.", "known_errors": ["Against 15 barriers of small molecules on Ru, Rh, Ir and NiAl, derived from measurements (three are those of functionals that match molecular beams, one of them RPBE), the mean absolute error was 0.41 eV (46% of the mean size) in rev-vdW-DF2, 0.50 (55%) in r²SCAN+rVV10, 0.35 (39%) in optB88-vdW and 0.16 (18%) in RPBE. On average rev-vdW-DF2 put the 7 from the gas 0.56 eV (77%) too low, the 5 splittings on the surface 0.29 eV (31%) too low and the 3 recombinations 0.28 eV (22%) too high. In rev-vdW-DF2, 29 differences between them of over 0.2 eV (0.87 on average) were 58% off, and 86% had the right sign. So rev-vdW-DF2 missed our pass mark (0.2 eV and 25%, with differences under 50% off and 85% right in sign). RPBE met it. Trends between faces are barely tested. No measured case had a halogen, a precursor or a large ligand, or was on Mo or a silicide.", "In all 26 whole reactions that were checked against tabulated enthalpies (of metal halides, carbonyls and RuO₄), all four methods put the way from the gaseous precursor to the film too far uphill, by a mean 1.6 to 1.9 eV a molecule (47% to 57% of the mean size). Their spread doesn't show this error, and how it's shared among the steps is unknown.", "A random 162 steps were searched again on PET-MAD alone, about three times as hard and from another seed. In rev-vdW-DF2 its top was over 0.1 eV lower (about 14% of a typical barrier) in 24, and that much higher in 11. Only 10 of the lower ones were converged saddles that lead to the products, and those were at most 0.5 eV lower.", "As a test of the program alone, VASP made r²SCAN+rVV10 single points on the same structures for 1099 steps of smaller fragments without spin. Its barriers differed from our DFT code's by a mean 0.004 eV (0.6% of their mean size), and by at most 0.03."], "outcome": "The top is a saddle that was converged on DFT's forces, with a negative curvature along its mode. DFT relaxations from its two sides gave the structures before and after it. Those could stop at 0.05 eV/Å, so either may be a shelf and no true minimum.", "top_above_the_reactants_eV": {"rev-vdW-DF2": 1.14, "r²SCAN+rVV10": 1.24, "optB88-vdW": 1.13, "RPBE": 1.09, "range": "0.15 eV, 13% of their mean size (0.11 eV without RPBE)"}, "reaction_energy_eV": {"rev-vdW-DF2": 0.36, "r²SCAN+rVV10": 0.39, "optB88-vdW": 0.34, "RPBE": 0.32, "range": "0.07 eV, 20% of their mean size (0.05 eV without RPBE)", "signs": "agree"}, "rates": {"about": "By transition-state theory, at kT/h over the highest in free energy of the top and the two sides, with no tunnelling, diffusion or count of equivalent paths. Where two fragments meet, a constant is per site, and is to be multiplied by both coverages. The adsorbate's atoms vibrate harmonically on a rigid slab, with imaginary modes and those under 50 cm⁻¹ raised to that, which understates the entropy of what is loosely bound.", "°C": [200, 300, 400], "forward": {"rev-vdW-DF2_zero_point_change_to_the_top_eV": -0.03, "rev-vdW-DF2_prefactor_over_the_top_at_300_°C_per_s": "8.9e+12", "log10_rate_constant_per_s": {"rev-vdW-DF2": [1.0, 3.2, 4.6], "r²SCAN+rVV10": [0.0, 2.3, 3.9], "optB88-vdW": [1.1, 3.2, 4.7], "RPBE": [1.6, 3.6, 5.0], "range": [1.6, 1.3, 1.1], "range_without_RPBE": [1.1, 0.9, 0.8]}}, "backward": {"rev-vdW-DF2_zero_point_change_to_the_top_eV": 0.02, "rev-vdW-DF2_prefactor_over_the_top_at_300_°C_per_s": "3.6e+12", "log10_rate_constant_per_s": {"rev-vdW-DF2": [4.0, 5.5, 6.5], "r²SCAN+rVV10": [3.4, 5.0, 6.1], "optB88-vdW": [3.9, 5.4, 6.4], "RPBE": [4.2, 5.6, 6.6], "range": [0.8, 0.6, 0.5], "range_without_RPBE": [0.6, 0.5, 0.4]}}}, "in_rev-vdW-DF2": {"apart": {"Ti(N(CH3)2)2(NH2)Cl2*": "Ti to 1 N and 4 Ti; N to 1 Ti (×3); Cl to 1 Ti", "Ti(N(CH3)2)2Cl2*": "Ti to 1 N and 4 Ti; N to 1 Ti (×2); Cl to 1 Ti (×2)", "NH2*": "N to 1 Ti"}, "along_the_path": {"before": {"eV_against_the_top_on_the_structures_mesh": -0.89, "parting_Ti1–N22_Å": 2.14, "bonded": "Ti to 1 N and 4 Ti; N to 1 Ti (×3); Cl to 1 Ti"}, "top": {"eV_against_the_top_on_the_structures_mesh": 0.0, "parting_Ti1–N22_Å": 3.36, "bonded": "Ti to 1 N and 4 Ti; N to 1 Ti (×3); Cl to 1 Ti"}, "after": {"eV_against_the_top_on_the_structures_mesh": -0.13, "parting_Ti1–N22_Å": 3.88, "bonded": "Ti to 1 N and 3 Ti; N to 1 Ti (×2); Cl to 1 Ti; N to 2 Ti"}}, "at_the_top": {"bonds_to_the_slab_Å": {"Ti1–N(s)": [2.09], "Ti1–Ti(s)": [2.89, 2.98, 3.23, 3.34], "N6–Ti(s)": [2.2], "N15–Ti(s)": [2.18], "Cl21–Ti(s)": [2.49], "N22–Ti(s)": [2.08]}, "own_bonds_Å": {"Ti1–N6": 2.06, "C2–N6": 1.48, "N6–C7": 1.47, "Ti1–N15": 2.12, "C11–N15": 1.47, "N15–C16": 1.47, "Ti1–Cl20": 2.33, "Ti1–Cl21": 2.47}, "bader_charge_e": -1.13, "bader_charges_e": {"Ti1": 1.8, "C2": 0.3, "N6": -1.14, "C7": 0.29, "C11": 0.3, "N15": -1.15, "C16": 0.32, "Cl20": -0.64, "Cl21": -0.67, "N22": -1.22}, "work_function_eV": {"clean": 3.18, "with_it": 4.09}, "d_band_centre_of_the_bonded_atoms_when_clean_eV": 0.79, "largest_move_of_a_slab_atom_Å": 0.24, "wavenumbers_cm-1": "123i 58 79 92 106 124 145 153 171 176 192 206 210 220 229 237 246 251 260 293 298 318 342 362 373 420 449 463 507 522 537 549 664 896 903 1002 1008 1052 1057 1075 1082 1102 1107 1189 1194 1355 1366 1386 1397 1410 1420 1421 1431 1432 1442 1447 1473 1474 2807 2811 2873 2887 2934 2935 2939 2943 2992 3029 3053 3082 3355 3459", "structure_Å": "Ti1 0.00 0.00 2.23; C2 -2.58 -1.48 2.77; H3 -3.06 -0.57 2.42; H4 -3.21 -2.36 2.49; H5 -2.52 -1.45 3.87; N6 -1.23 -1.65 2.19; C7 -0.72 -2.90 2.76; H8 0.23 -3.20 2.29; H9 -1.46 -3.71 2.60; H10 -0.55 -2.80 3.85; C11 2.88 0.39 2.84; H12 3.94 0.24 2.54; H13 2.57 1.39 2.54; H14 2.82 0.31 3.94; N15 2.02 -0.64 2.22; C16 2.42 -1.91 2.84; H17 2.12 -1.94 3.91; H18 1.98 -2.77 2.33; H19 3.52 -2.02 2.78; Cl20 0.12 0.00 4.56; Cl21 -1.82 1.64 2.47; N22 0.93 3.21 1.91; H23 1.73 3.57 2.44; H24 0.13 3.11 2.53; Ti(s) -1.81 1.46 -0.02; Ti(s) 1.15 2.27 0.07; Ti(s) -1.07 -1.50 0.00; Ti(s) 1.90 -0.72 0.04; N(s) 0.05 0.36 0.17"}}, "notes": ["Whatever has over nine atoms other than H is in a wider cell than the rest. Each energy is taken against its own cell's clean slab."], "run_times": ["a search for a fragment's poses with the learned potential PET-MAD (144 atoms): 1,087 s on 16 vCPUs (AMD EPYC).", "a search for a step's saddles with the learned potential PET-MAD (144 atoms): 2,515 s on 16 vCPUs (Intel Xeon).", "rev-vdW-DF2 search for a saddle and its ends in our DFT code, with the learned potential PET-MAD choosing the steps (144 atoms): 1,159 s on 16 vCPUs (AMD EPYC).", "rev-vdW-DF2 relaxation of a slab in our DFT code (120 atoms): 53 s on 16 vCPUs (AMD EPYC).", "rev-vdW-DF2 single point on a slab in our DFT code, with a search for lower electronic states, 3 runs (120 to 144 atoms): 85 to 1,837 s each on 16 vCPUs (AMD EPYC, Intel Xeon).", "r²SCAN+rVV10 single point on a slab in our DFT code, with a search for lower electronic states, 2 runs (120 to 144 atoms): 297 to 476 s each on 16 vCPUs (Intel Xeon).", "optB88-vdW single point on a slab in our DFT code, with a search for lower electronic states, 2 runs (120 to 144 atoms): 63 to 80 s each on 16 vCPUs (AMD EPYC, Intel Xeon).", "RPBE single point on a slab in our DFT code, with a search for lower electronic states, 2 runs (120 to 144 atoms): 45 to 49 s each on 16 vCPUs (AMD EPYC, Intel Xeon).", "searches for saddles and their ends with a learned potential, and not DFT (144 atoms): 27 s on one shared H100.", "rev-vdW-DF2 force constants of an adsorbate by finite differences in our DFT code, 4 runs (144 atoms): 874 to 1,433 s each on 16 vCPUs (AMD EPYC, Intel Xeon)."]}